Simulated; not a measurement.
{"formula": "(NS2)(AsF6)", "space_group": "C2/m", "property": "Bader charges", "method": {"name": "r²SCAN+rVV10, with Bader's analysis of the density", "program": "our DFT code", "known_error": "In our tests on over 100 crystals, our DFT code's and VASP's mean charges of an element differed by 0.01 e in the median, and by about 0.3 e at most, in perchlorates, where our DFT code's match a calculation with all the electrons."}, "notes": ["A Bader charge is not an oxidation state: in a salt it's usually smaller, and in an alloy it also counts how the atoms share the space.", "Our own script averages the atoms' charges, and gives any maximum of the density on a bond between two like atoms of a non-metal or metalloid to those atoms.", "The remaining notes are on the crystal's structure and ground state.", "In a crystal of molecules, the gap in r²SCAN+rVV10 was typically 35 to 45% narrower than by G₀W₀ in our tests."], "values": {"mean_charges_e": {"As": 3.26, "N": -1.5, "S": 1.22, "F": -0.7}, "mean_basin_volumes_Å3": {"As": 5.0, "N": 13.8, "S": 22.2, "F": 14.6}}, "structure": {"cell": {"a": 9.354, "b": 6.259, "c": 5.17, "beta": 90.58}, "sites": [["As", "2a", 0, 0, 0], ["N", "2d", 0, 0.5, 0.5], ["S", "4i", 0.3572, 0, 0.3696], ["F", "4i", 0.1024, 0, 0.7217], ["F", "8j", 0.1104, 0.1967, 0.1328]], "relaxed_in": "r²SCAN+rVV10", "starting_structure": "a calculated one from the Materials Project"}, "ground_state": {"method": "r²SCAN+rVV10", "program": "our DFT code", "energy_above_hull_meV_per_atom": 62, "magnetic_order": "none"}, "run_times": {"this_property": ["Our DFT code, r²SCAN+rVV10 single point with Bader charges (10 atoms, 240 k-points): 20 s on 4 vCPUs (AMD EPYC)."]}}